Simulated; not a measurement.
{"formula": "Ba3CrTa2O9", "space_group": "C2/m", "property": "refractive index and optical absorption", "method": {"name": "r²SCAN+U by independent particles, moved to HSE06's gap, without excitons, local fields, phonons or spin–orbit coupling", "program": "dft", "known_error": "We have no test on magnets, and in our tests on 54 other crystals with direct gaps over 1.2 eV, it missed the refractive index measured below the gap by 3% on average."}, "notes": ["In a magnet one shift for all transitions is crude, and those within an ion's own shell, which colour many such crystals, are missing.", "Spin–orbit coupling, which is left out, narrows the band gap by an estimated 0.07 eV, and may move the onsets by as much.", "The onsets share the error of HSE06's gap. In our tests on 44 magnetic insulators of 3d metals, HSE06 missed the measured gap, mostly an edge of absorption, by 0.7 eV on average, and was usually too wide.", "The remaining notes are on the crystal's structure and ground state.", "In our tests on oxides, the gap in r²SCAN with a U missed measured ones by 0.5 eV on average, and was about as often too wide as too narrow.", "r²SCAN+U can choose the wrong magnetic order, or give one to a crystal that really has none.", "With a U, an order of the d orbitals can distort a crystal far more than it really does."], "caution": "The crystal's structure or ground state is in some doubt; see the notes after the results.", "values": {"refractive_index_at_long_wavelengths": 2.11, "electronic_permittivity": 4.46, "refractive_index_at_589_nm": 2.17, "refractive_index_at_589_nm_by_polarisation": {"at 40° from a": 2.15, "at 51° from c": 2.18, "at 29° from b": 2.19}, "birefringence_at_long_wavelengths": 0.03, "birefringence_at_589_nm": 0.038, "abbe_number": null, "onset_of_direct_absorption_at_1_per_μm_eV": 3.43, "onset_above_band_gap_eV": 1.1, "onset_of_direct_absorption_at_10_per_μm_eV": 3.77, "direct_absorption_at_589_nm_per_μm": 0, "efficiency_of_an_ideal_solar_cell_0.5_μm_thick_by_direct_absorption_percent": 3.1}, "structure": {"cell": {"a": 10.263, "b": 5.708, "c": 7.174, "beta": 93.49}, "sites": [["Ba", "2a", 0, 0, 0], ["Ba", "4i", 0.3308, 0, 0.6629], ["Cr", "2c", 0, 0, 0.5], ["Ta", "4i", 0.3385, 0, 0.1735], ["O", "2b", 0, 0.5, 0], ["O", "4e", 0.25, 0.25, 0], ["O", "4i", 0.1892, 0, 0.3179], ["O", "8j", 0.0769, 0.2537, 0.6778]], "relaxed_in": "r²SCAN+U (U = 1 eV on Cr)", "starting_structure": "a calculated one from the Open Quantum Materials Database"}, "ground_state": {"method": "r²SCAN+U", "program": "dft", "energy_above_hull_meV_per_atom": 14, "magnetic_order": "antiferromagnetic"}, "notes_on_the_results": {"notes": ["Every transition is moved up by 1.12 eV, which makes the least direct gap 2.42 eV, as in HSE06. The band gap in HSE06 is 2.33 eV, and without phonons nothing is absorbed between the two.", "The transition across r²SCAN+U's least direct gap is forbidden or nearly so: its Kane energy 2|p|²/m is under 0.01 eV. No transition at that point up to 3.0 eV higher has a mean Kane energy of 1 eV.", "Direct absorption that is under 1 per μm, but can still matter in a thick piece, begins at the least direct gap of 2.42 eV.", "Some polarisation reaches 1 per μm at 3.33 eV, and at 3.72 eV all of them do, a spread of 0.39 eV. The first polarisation lies at 36° from c and the last at 49° from a, 87° apart. In between, the strongest absorption falls back to 0.88 per μm, at 3.57 eV.", "Up to 9 eV, the mean ε₂, smoothed by 0.1 eV, has peaks of 2.1 at 4.2 eV and 5.9 at 7.5 eV.", "The mean index rises by 0.0579 from 656 to 486 nm, for an Abbe number of 20.3, which doesn't count, since the crystal absorbs at or near those wavelengths.", "Sunlight (AM1.5G) offers 8.5 mA/cm² above the band gap of 2.33 eV, of which a film 500 nm thick on a mirror, with no reflection at its front, absorbs 1.7 by direct transitions. With only the radiative loss of a perfect absorber with that gap, a film's efficiency would be 3.1%.", "The remaining notes are on the crystal's structure and ground state.", "The crystal's relaxation began in space group P-3m1 with 15 atoms in the primitive cell, and didn't keep that symmetry.", "The lowest calculated mixture of competing phases rests on the fitted energy of Cr, with which that metal's compounds are usually off by 0.1 eV for each of its atoms, and seldom by over 0.3. Alloys and other metal-rich compounds of Cr are left out in r²SCAN+U, and one of them might lower the mixture."]}, "run_times": {"this_property": ["HSE06 single point with band energies (30 atoms, 18 k-points, bands at 8 k-points, spin-polarised): 93 s on 16 vCPUs (AMD EPYC).", "r²SCAN+U single point with independent-particle optics, 2 runs (30 atoms, 120 k-points, spin-polarised): 2.6 min (1 k-point for the optics, 99 empty bands) and 4.0 h (150 empty bands, k·p interpolation between the k-points) on 16 vCPUs (AMD EPYC).", "Together these used 65 vCPU-hours."]}}